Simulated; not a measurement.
{"formula": "BaZn2As2", "space_group": "Pnma", "property": "doping limits", "method": {"name": "r²SCAN supercells of the charged native defects, at one k-point, corrected for their size, and set against HSE06's band edges", "program": "VASP 6.6.1, with our DFT code for the band edges and the permittivity, and pydefect 0.10.1 for the correction", "known_error": "Where two crystals' limits differed by 0.75 eV or more, the one with the lower value had reached the higher measured carrier density in 26 of 26 p-type pairs, mostly against three oxides, and 36 of 47 n-type ones, and in wide gaps the limits can be too hopeful by 0.7 eV or more."}, "notes": ["A limit is the Fermi level at which the first of these native defects costs nothing, and says nothing of whether a dopant dissolves or is shallow."], "caution": "The crystal's structure or ground state is in some doubt; see the notes after the results.", "structure": {"cell": {"a": 10.032, "b": 4.246, "c": 10.874}, "sites": [["Ba", "4c", 0.247, 0.25, 0.3262], ["Zn", "4c", 0.048, 0.25, 0.6172], ["Zn", "4c", 0.099, 0.25, 0.0505], ["As", "4c", 0.3504, 0.25, 0.0399], ["As", "4c", 0.4788, 0.25, 0.6595]], "relaxed_in": "r²SCAN", "starting_structure": "a measured one from the Crystallography Open Database"}, "values": {"host_band_gap_eV": 0.78, "p_type_limit_above_valence_band_eV": -0.92, "n_type_limit_below_conduction_band_eV": -0.02, "growth_for_these_limits": "the best for each doping"}, "ground_state": {"method": "r²SCAN", "program": "our DFT code", "energy_above_hull_meV_per_atom": 0, "magnetic_order": "none"}, "notes_on_the_results": {"notes": ["The limits are from vacancies of Ba, Zn and As; interstitial Ba, Zn and As; the antisites As on Ba, As on Zn, Ba on As and Zn on As. Net charges are in brackets, with any spin. With its electrons paired, each is taken at its usual charges, or, if it has none, at growing charges of both signs, up to one that is too great for it, and beyond 4 only as far as its ions' full charges lead. Unpaired electrons are tried where one of those states has a level for them. A listed state needn't be the defect's stable one anywhere in the gap, and at a high charge may include carriers that the host traps beside it. The supercell has 60 atoms, and its images lie 10.0 Å apart. There, at one mean-value k-point, away from Γ, VASP relaxed 113 defect structures with PBEsol, and then, with r²SCAN, each defect's best at each charge that it held. A relaxation stops, often at its first step in the second functional, once it is predicted to gain under 4 meV more in the first or 8 meV in the second, and that gain is counted. One that runs out of steps may have up to 50 meV left. The size correction (after Kumagai and Oba) uses a static permittivity of 19 to 24 by axis, from our DFT code's perturbation theory with r²SCAN. That functional gives this crystal a direct gap of only 0.54 eV, so the permittivity is a rough one, from a coarse k-mesh that avoids the points of high symmetry.", "Aligned by the mean electrostatic potential, HSE06's valence-band top lies 0.17 eV below r²SCAN's, and its conduction-band bottom 0.10 eV above r²SCAN's, whose gap is 0.51 eV with the supercell's settings. The chemical potentials are bounded by the crystal's competing phases, calculated in our DFT code with r²SCAN at 0 K. Any lower form of its own formula is ignored.", "p-type limit: −0.92 eV, counted from the valence-band top into the gap, and so inside the band. Only with the Fermi level there would interstitial Zn (2+) cost nothing. This is in the growth that favours p-type doping most, with chemical potentials, counted from the elements at 0 K, of −2.56 eV for Ba, −0.63 eV for Zn and −0.19 eV for As, in equilibrium with solid BaAs₃ from the Materials Project and solid BaAs₂ from the Materials Project.", "In that growth, with the Fermi level at the valence-band top, the formation energies, in the order in which the donors would pin it, are 1.83 eV for interstitial Zn (2+), 2.97 eV for the As vacancy (3+), 3.90 eV for Zn on As (3+), 2.62 eV for the As vacancy (2+, spin 1/2), 6.96 eV for Ba on As (5+), 1.40 eV for As on Zn (+), 6.55 eV for Ba on As (4+, spin 1/2), 3.39 eV for Zn on As (2+, spin 1/2), 6.09 eV for Ba on As (3+), 2.30 eV for the As vacancy (+), 2.32 eV for interstitial As (+), 2.32 eV for interstitial Zn (+, spin 1/2), 2.36 eV for As on Ba (+), 5.83 eV for interstitial Ba (2+), 3.10 eV for Zn on As (+), 6.26 eV for Ba on As (2+, spin 1/2), 5.86 eV for interstitial Ba (+, spin 1/2) and 6.61 eV for Ba on As (+, spin 1). Where a defect costs more at a greater charge, by these energies it never takes that charge with the Fermi level in the gap. Interstitial Zn (2+) has 3 As at 2.36 to 2.48 Å and 3 Zn at 2.47 to 2.76 Å.", "n-type limit: −0.02 eV, counted from the conduction-band bottom into the gap, and so inside the band. Only with the Fermi level there would the Ba vacancy (2−) and the Zn vacancy (2−) cost nothing. By HSE06's edges that is too near the edge to tell whether n-type doping is hindered. This is in the growth that favours n-type doping most, with chemical potentials, counted from the elements at 0 K, of −2.49 eV for Ba, −0.04 eV for Zn and −0.81 eV for As, in equilibrium with solid BaZn₁₃ from the Materials Project.", "In that growth, with the Fermi level at the conduction-band bottom, the formation energies, in the order in which the acceptors would pin it, are 0.04 eV for the Ba vacancy (2−), 0.04 eV for the Zn vacancy (2−), 2.85 eV for As on Ba (5−), 2.59 eV for As on Ba (4−, spin 1/2), 2.03 eV for Zn on As (3−), 2.14 eV for As on Ba (3−), 2.17 eV for the As vacancy (3−), 1.49 eV for Zn on As (2−, spin 1/2), 1.65 eV for the As vacancy (2−, spin 1/2), 2.17 eV for As on Ba (2−, spin 1/2), 1.33 eV for Zn on As (−), 2.33 eV for As on Ba (−), 2.48 eV for the As vacancy (−), 2.71 eV for interstitial As (−) and 6.47 eV for Ba on As (−). Where a defect costs more at a greater charge, by these energies it never takes that charge with the Fermi level in the gap. Around the Ba vacancy (2−), its 7 nearest As (at first 3.28 to 3.60 Å away) move by under 0.05 Å on average, and its 9 nearest Zn (at first 3.35 to 3.78 Å away) move by up to 0.3 Å inwards.", "Interstitial As (3+), interstitial As (2+), As on Ba (3+), As on Ba (2+), As on Zn (3+), As on Zn (2+), Zn on As (5+) and Zn on As (4+) are left out, since each doesn't hold that charge here, and takes electrons from the valence band or from distant atoms. Interstitial As (3−), interstitial As (2−), Ba on As (3−) and Ba on As (2−) are left out, since each doesn't hold that charge here, and gives electrons to the conduction band or to distant atoms. Whether a defect holds a charge was tested only in PBEsol or r²SCAN, so a state that is left out might be held with the Fermi level between r²SCAN's band edge and HSE06's. Both limits lie beyond r²SCAN's own band edges, so such a state could pin the Fermi level sooner. A hole or an electron in a wide orbital that is made of a band's own states is taken to move with that band's edge from r²SCAN to HSE06. The formation energies above include that change, which is 0.34 eV for the As vacancy (3+), 0.17 eV for the As vacancy (2+, spin 1/2), 0.17 eV for Ba on As (4+, spin 1/2), 0.34 eV for Zn on As (+), 0.68 eV for Zn on As (3+) and 0.51 eV for Zn on As (2+, spin 1/2). Far inside a band, a charge state that wasn't calculated can form first. So may one that the defect doesn't hold at the band's edge. Such a limit can therefore be too hopeful, by up to about 1 eV.", "The remaining notes are on the crystal's structure and ground state.", "Learned potentials relaxed some other structures of this formula and put them higher, and DFT didn't calculate them, so one may still be lower.", "At its size, the gap in r²SCAN is typically 20 to 40% too narrow, by our tests, and can be under half the real one."]}, "run_times": {"this_property": ["Our DFT code, r²SCAN single point (20 atoms, 24 k-points): 17 s on 4 vCPUs (Intel Xeon 6975P-C).", "Our DFT code, HSE06 single point (20 atoms, 32 k-points): 1.8 min on 32 vCPUs (AMD EPYC).", "Our DFT code, r²SCAN single point with band energies (20 atoms, 63 k-points, bands at 4 k-points): 18 s on 4 vCPUs (AMD EPYC 9R45).", "Our DFT code, r²SCAN DFPT permittivity and Born charges with their ground state (20 atoms, 20 k-points): 46 s on one H100 GPU.", "Our DFT code, r²SCAN DFPT Γ-point phonons with their ground state (20 atoms, 20 k-points): 24 min on 16 vCPUs (AMD EPYC).", "pydefect, finite-size charge corrections, 150 runs: 2 to 4 s each on 4 vCPUs, summing to 5.5 min.", "Its runs, timed or not, include those on the perfect crystal, and any on an element, but not those behind its hull of competing phases."]}}